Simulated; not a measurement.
{"formula": "SrPd3P", "space_group": "P4mm", "property": "relaxed structure and formation energy", "method": {"name": "r²SCAN", "program": "dft", "known_error": "On compounds other than oxides and halides in our tests, it missed measured formation enthalpies by 0.06 eV per atom and volumes by 1.6% on average. Its competing phases and elements may have used any of our builds. Put on one zero, their energies agreed within 0.13 meV per atom in nine of ten, but about one magnetic run in fifty ended in another state."}, "notes": ["A learned potential took the relaxation's first steps, and DFT finished it. No distortion of lower symmetry was looked for, except any that an order of spins or orbitals brings, so the crystal may be unstable against one.", "The hull is built from a list of measured and predicted phases of these elements, in the same method. Most of those were relaxed by a learned potential and then loosely by DFT, which in a few left the potential's cell as it was.", "In our tests the cohesive energies of 22 transition metals missed by 0.4 eV per atom on average, and a compound carries its elements' errors in proportion.", "The states at the Fermi level are averaged over about 0.1 eV.", "A label such as Pd1 counts that element's sites, in the structure's order.", "The formation energy is relative to fcc Sr (ferromagnetic in r²SCAN, unlike the real metal; the moments lower that metal by about 8 meV per Sr atom), fcc Pd (ferromagnetic in r²SCAN, unlike the real metal; the moments lower that metal by about 10 meV per Pd atom) and black P (measured enthalpies usually start from red P or else from white P, which lies higher)."], "values": {"formation_energy_eV_per_atom": -0.845, "energy_above_hull_meV_per_atom": 15, "cohesive_energy_eV_per_atom": 4.34, "band_gap_eV": 0.0, "states_at_fermi_level_per_eV_per_atom": 0.36, "unenhanced_sommerfeld_coefficient_mJ_per_K2_per_mol_of_atoms": 0.85, "density_g_per_cm3": 7.7, "volume_Å3_per_atom": 18.89, "magnetic_order": "none", "dimensions_of_bonding": 3, "is_polar": true, "nearest_neighbours_Å": {"Pd–P": 2.29, "Sr–Pd": 3.19}, "neighbours": {"Sr": "12 Pd (4 at 3.19, 4 at 3.28 and 4 at 3.29 Å) and 4 P at 3.49 Å", "Pd1": "2 P at 2.29 and 2.59 Å, 4 Pd at 2.80 Å and 4 Sr at 3.19 Å", "Pd2": "2 P at 2.36 Å (138° apart), 6 Pd (2 at 2.80 and 4 at 3.11 Å) and 4 Sr (2 at 3.28 and 2 at 3.29 Å)", "P": "6 Pd (1 at 2.29, 4 at 2.36 and 1 at 2.59 Å) and 4 Sr at 3.49 Å"}, "lowest_mixture_of_other_formulas": [{"formula": "SrPd6P2", "space_group": "Pa-3", "share_of_atoms": 0.6, "formation_energy_eV_per_atom": -0.739, "structure_is_by_analogy": true}, {"formula": "SrPd2", "space_group": "Fd-3m", "share_of_atoms": 0.2, "formation_energy_eV_per_atom": -0.661, "structure_is_from": "the Materials Project"}, {"formula": "SrPdP", "space_group": "P6_3/mmc", "share_of_atoms": 0.2, "formation_energy_eV_per_atom": -1.117, "structure_is_by_analogy": true}], "energy_above_that_mixture_meV_per_atom": -46}, "structure": {"cell": {"a": 4.398, "c": 4.883}, "sites": [["Sr", "1a", 0, 0, 0], ["Pd", "1b", 0.5, 0.5, 0.147], ["Pd", "2c", 0.5, 0, 0.5025], ["P", "1b", 0.5, 0.5, 0.6774]], "relaxed_in": "r²SCAN", "before_relaxation": {"source": "a calculated one from the Alexandria database", "space_group": "P4mm", "cell": {"a": 4.44, "c": 4.907}, "sites": [["Sr", "1a", 0, 0, 0], ["Pd", "1b", 0.5, 0.5, 0.1414], ["Pd", "2c", 0.5, 0, 0.5014], ["P", "1b", 0.5, 0.5, 0.6715]]}}, "notes_on_the_results": {"notes": ["Through its 4 P, Sr shares edges with 4 Sr, and corners with 4 Sr (Sr–P–Sr 126°). That count leaves out Pd.", "The crystal lies 15 meV per atom above another structure of this formula, one from OQMD in space group I4_1md. That structure has a formation energy of −0.860 eV per atom and 18.9 Å³ per atom, and is listed with 40 atoms in its primitive cell. On its own mesh of k-points, that structure's gap is zero in r²SCAN.", "No lower state came from starting with parallel spins."]}, "run_times": {"relaxation_and_ground_state": ["The learned potential PET-MAD, first guess at the structure, which DFT may not use (5 atoms): 14 s on 4 vCPUs (AMD EPYC).", "r²SCAN single point, 5 runs (5 atoms): from 7 s (320 k-points, light settings) to 15 s (896 k-points) on 4 vCPUs (Intel Xeon), summing to 50 s.", "r²SCAN relaxation, 2 runs (5 atoms): 19 s (896 k-points, 4 steps) and 26 s (360 k-points, 5 steps) on 4 vCPUs (Intel Xeon).", "r²SCAN single point with band energies (5 atoms, 490 k-points, bands at 228 k-points): 17 s on 4 vCPUs (Intel Xeon).", "Together these used 8.4 vCPU-minutes."]}}